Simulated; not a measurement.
{"formula": "Sr2TiMoO6", "space_group": "P2_1/c", "property": "altermagnetism and spin splitting", "method": {"name": "r²SCAN+U (U = 1.4 eV on Ti and 2.7 eV on Mo)", "program": "dft", "known_error": "Its classing of a given order agreed with a second analysis for all 137 antiferromagnets in our tests, so it is as sure as the calculated order and structure."}, "notes": ["These values belong to the calculated collinear order, which may well not be the real one, and another order would have others.", "In the calculated order, spins are opposed in half of the Mo–Mo pairs at 5.58 Å and in all at 5.61 Å. The real crystal's pattern can be another.", "The remaining notes are on the crystal's structure and ground state.", "The crystal's structure is within 0.1 Å of space group C2/m.", "The gap in r²SCAN+U may be too narrow, but a U on Mo or W can also open a gap in a crystal that is really a metal.", "r²SCAN+U can choose the wrong magnetic order, or give one to a crystal that really has none."], "caution": "The crystal's structure or ground state is in some doubt; see the notes after the results.", "values": {"is_altermagnet": false, "largest_spin_moment_within_a_sphere_μB": 1.05}, "structure": {"cell": {"a": 5.641, "b": 5.606, "c": 9.652, "beta": 125.65}, "sites": [["Sr", "4e", 0.2472, 0.0027, 0.7498], ["Ti", "2a", 0, 0, 0], ["Mo", "2d", 0.5, 0, 0.5], ["O", "4e", 0.2119, 0.2545, 0.475], ["O", "4e", 0.2288, 0.746, 0.4764], ["O", "4e", 0.2943, 0.0009, 0.2482]], "relaxed_in": "r²SCAN+U (U = 1.4 eV on Ti and 2.7 eV on Mo)", "starting_structure": "a calculated one from the Alexandria database"}, "ground_state": {"method": "r²SCAN+U", "program": "dft", "energy_above_hull_meV_per_atom": 3, "magnetic_order": "antiferromagnetic"}, "notes_on_the_results": {"notes": ["It isn't an altermagnet, since a translation takes one spin's atoms to the other's, which makes the two spins' bands the same at every k-point. Of the orders that were searched, the best altermagnet lies 45 meV per Mo higher. That compares the best order of each sort on the structure and k-points of the search's rougher runs, and so leaves out what each gains by relaxing. The two oppose about the same shares of the near pairs of spins, so a list of orders by those shares may show them as one.", "The remaining notes are on the crystal's structure and ground state.", "In its magnetic order, a distortion shifts atoms by up to 0.02 Å, which is averaged out in the structure that is given."]}}